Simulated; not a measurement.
{"material": "amorphous N₅₀Si₅₀ at 2.854 g/cm³", "nominal_atomic_percent": {"N": 50.0, "Si": 50.0}, "how_its_cells_were_made": "Learned potentials (NEPs) cooled 6 melts of about 100 atoms (starting temperature 4100 to 4500 K) at 7.6 to 120 K/ps, at the stated density. Of several coolings of each, the amorphous one of lowest energy was annealed by the learned potential PET-MAD. The amorphous ones were 6 from NEP89. VASP, in r²SCAN+rVV10 without spin, then relaxed each glass's atoms at 0 K. Springs hindered gas molecules from forming while it was hot. The density is an input. So fast a quench leaves far more dangling bonds than a real film has, and the composition may really crystallise or unmix.", "cells": 6, "density": {"method": "It's an input.", "g_per_cm3": 2.85}, "pressure": {"method": "The static pressure at that density, in r²SCAN+rVV10 by our DFT code.", "known_error": "It was within 1.5 GPa of VASP's in 19 films. It depends on the quench, and isn't a prediction of a deposited film's stress.", "gpa": -4.5}, "thermal_conductivity": {"method": "Calculated by the harmonic theory of Allen and Feldman, in r²SCAN+rVV10 without spin, by our plane-wave PAW DFT code. That relaxed each cell's atoms again at its volume, to 0.003 eV/Å, and found its force constants by perturbation theory, at 500 eV and the k-point (¼, ¼, ¼). They were interpolated to 4×4×4 wavevectors, with the long-ranged forces of the Born charges. Those forces are left out in cells 2 and 5, and the levels there are smeared by 0.05 eV. A mode's diffusivity sums its couplings to the others by the heat flux, and we gave that sum's delta function a Gaussian's standard deviation of 1.6 to 1.7 meV, which is four spacings of the lower half of the modes. The modes have Bose–Einstein statistics, and the structure is frozen at every temperature. Anharmonicity, the long free paths of sound waves, any electrons' heat and a film's interfaces are left out.", "known_error": "It failed its check, and can read far too low. For 17 films of silicon nitride, silicon and carbon at room temperature, it gave a median 0.7 of the measured value, and 0.4 to 1.0 for eight in ten. It told them apart no better than one constant does. Hydrogenated silicon came out at a third of the measured value, and a bulk diamond-like carbon at under a tenth. Three carbon films read 0.8 to 1.5 at room temperature, and 0.4 to 0.9 at 100 K.", "numerical_tests": "In tests on ten networks' cells, more k-points moved the value at 300 K by 1% or less, and the Born charges' forces by up to 3%. Twice the atoms raised silicon's by 11%. VASP's force constants, with our own sum, agreed within about 1% in one cell.", "cautions": ["Some of these results are doubtful; see the notes after them."], "at_300_k_w_per_m_k": 1.26, "its_standard_error_over_the_cells": 0.01, "by_cell_at_300_k_w_per_m_k": {"1": 1.22, "2": 1.29, "3": 1.3, "4": 1.27, "5": 1.21, "6": 1.25}, "thermal_diffusivity_at_300_k_mm2_per_s": 0.625, "by_temperature_w_per_m_k": {"100 K": 0.492, "150 K": 0.78, "200 K": 0.994, "250 K": 1.15, "300 K": 1.26, "400 K": 1.4, "500 K": 1.48, "600 K": 1.53}, "notes_on_the_results": {"cautions": ["In cell 2, halving or doubling the Gaussian changes the value at 300 K by 10%.", "In every cell, halving or doubling the Gaussian changes the value at 100 K by 16 to 23%.", "Cell 5: Its response to a field was very uneven, or off by over 10% by the program's estimate, so it was run again without the field."]}}, "minimum_thermal_conductivity": {"method": "Cahill and Pohl's formula, for comparison, with the speeds of sound from Voigt's averages of VASP's r²SCAN+rVV10 elastic constants. For those a learned potential proposed how the ions follow a strain.", "known_error": "For 17 films, the value at 300 K was a median 0.75 of the measured one, and 0.55 to 1.5 for eight in ten. It told them apart no better than one constant does.", "longitudinal_and_transverse_speeds_km_per_s": [9.6, 5.7], "at_300_k_w_per_m_k": 1.5, "at_high_temperature_w_per_m_k": 2.2}, "thermodynamics": {"method": "Our harmonic sums over the same r²SCAN+rVV10 modes of our DFT code, at constant volume.", "known_error": "They weren't checked against measurements. They leave out anharmonicity, expansion, the glass transition and the configurational entropy.", "heat_capacity_j_per_g_k": {"100 K": 0.173, "150 K": 0.332, "200 K": 0.478, "250 K": 0.603, "300 K": 0.706, "400 K": 0.854, "500 K": 0.948, "600 K": 1.01}, "vibrational_entropy_at_300_k_j_per_k_and_mole_of_atoms": 11.2, "zero_point_energy_mev_per_atom": 101.0}, "vibrations": {"method": "Our sums over the same harmonic r²SCAN+rVV10 modes and Allen–Feldman diffusivities of our DFT code, with the cells pooled. A participation ratio is 1 where all atoms share a mode's energy equally.", "known_error": "They weren't checked against measurements. In four cells of various glasses, VASP's wavenumbers agreed within about 5 cm⁻¹ (root mean square). So small a cell describes the lowest band poorly, and overstates a localised mode's participation ratio.", "columns": ["per cent of the modes", "their mean diffusivity in mm²/s", "per cent of the conductivity at 300 K", "their mean participation ratio at Γ", "per cent of the infrared intensity at Γ, by the Born charges of cells 1, 3, 4 and 6"], "by_wavenumber_per_cm": {"0 to 100": [0.9, 3.429, 7.9, 0.06, 0.2], "100 to 200": [7.7, 1.097, 21.6, 0.39, 0.7], "200 to 300": [13.2, 0.771, 24.2, 0.51, 0.9], "300 to 400": [15.0, 0.65, 20.9, 0.5, 2.8], "400 to 500": [13.3, 0.49, 12.2, 0.46, 6.0], "500 to 600": [9.7, 0.422, 6.4, 0.41, 5.3], "600 to 700": [8.7, 0.264, 3.0, 0.33, 7.2], "700 to 800": [8.5, 0.131, 1.1, 0.17, 26.1], "800 to 900": [10.9, 0.175, 1.5, 0.22, 30.3], "900 to 1000": [8.0, 0.214, 1.0, 0.2, 15.2], "1000 to 1100": [3.5, 0.132, 0.2, 0.1, 4.6], "1100 to 1200": [0.6, 0.051, 0.0, 0.03, 0.8], "1200 to 1300": [0.1, 0.004, 0.0, 0.02, 0.1]}}, "dielectric_response": {"method": "Perturbation theory in r²SCAN+rVV10 by our DFT code, on a shifted 2×2×2 mesh, with the ions' part from the harmonic modes at Γ. One soft mode can dominate that part in a cell, so these are medians over cells 1, 3, 4 and 6.", "known_error": "These weren't checked against measurements, and defect levels in a quenched cell's gap can inflate them. In 16 cells the electronic constant was a median 7% above that of a method in VASP, and the static one 11%.", "electronic_dielectric_constant": 6.12, "static_dielectric_constant": 11.0, "mean_born_charges_e": {"N": -2.74, "Si": 2.74}}, "run_times": ["r²SCAN+rVV10 relaxation, perturbation theory with a field and Allen–Feldman sums in our DFT code, 5 runs (100 atoms): 692 to 894 s each on 16 vCPUs (AMD EPYC).", "r²SCAN+rVV10 relaxation, perturbation theory and Allen–Feldman sums in our DFT code, 2 runs (100 atoms): 523 to 560 s each on 16 vCPUs (AMD EPYC)."]}